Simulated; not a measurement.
{"formula": "CoP3", "space_group": "Im-3", "property": "relaxed structure and ground state", "method": {"name": "r²SCANh", "program": "dft", "in_general": "The crystal is relaxed with density functional theory in a plane-wave PAW code, using r²SCANh, a hybrid of r²SCAN with a tenth of exact exchange, with spin. DFT starts from a learned potential's guess (PET-MAD or PET-OMat) where that lies near the starting structure, and from the starting structure too where the guess goes far. A few collinear magnetic orders are tried wherever a moment survives, and the relaxation keeps the starting symmetry unless such an order lowers it. All this is at 0 K, for perfectly ordered crystals, without zero-point energy, spin–orbit coupling, a Hubbard U or long-range dispersion forces. Here r²SCAN relaxes each crystal first and searches its magnetic orders. r²SCANh then relaxes it again on a coarser k-mesh, and its energy is corrected to the usual mesh by the change that r²SCAN shows between the two. That leaves an error of about 2 meV per atom in an insulator, and up to 20 in a metal. Where both functionals give a crystal no moments and a gap of over 0.15 eV, and r²SCAN shows that the coarser mesh displaces its structure, that is corrected in the same way.", "caveats": ["The hcp Co that was compared keeps the crystal's symmetry. In our tests in HSE06, a state of its d orbitals with lower symmetry lay up to 0.11 eV per atom below that, though still above fcc Co.", "If this gap lies between the filled and the empty d levels of Co, a hybrid may overstate it, since in pyrite HSE06 sets such levels over 1 eV farther apart than GW does (Zhang and Jiang, 2021, Front. Chem. 9, 747972)."]}, "notes": ["The hcp Co that was compared keeps the crystal's symmetry. In our tests in HSE06, a state of its d orbitals with lower symmetry lay up to 0.11 eV per atom below that, though still above fcc Co."], "values": {"volume_Å3_per_atom": 14.09, "density_g_per_cm3": 4.48, "formation_energy_eV_per_atom": -0.483, "band_gap_eV": 0.24, "least_direct_gap_eV": 0.51, "magnetic_order": "none"}, "structure": {"cell": {"a": 7.667}, "sites": [["Co", "8c", 0.25, 0.25, 0.25], ["P", "24g", 0, 0.1453, 0.3483]], "relaxed_in": "r²SCANh", "starting_structure": "a measured one from the Crystallography Open Database", "before_relaxation": {"space_group": "Im-3", "cell": {"a": 7.711}, "sites": [["Co", "8c", 0.25, 0.25, 0.25], ["P", "24g", 0, 0.1451, 0.349]]}}, "measured": ["Measured at an unlisted temperature: a = 7.711 Å (Jeitschko et al., Zeitschrift für anorganische und allgemeine Chemie 626, 1112, 2000; COD 1526482). The relaxed volume is 1.7% smaller. In the measured cell, the relaxed fractional coordinates put every atom within 0.01 Å of its measured place."], "notes_on_the_results": {"notes": ["Relaxed CoP₃: space group Im-3, 16 atoms in the primitive cell, 14.09 Å³ per atom, 4.48 g/cm³", "Neighbours: Co has 6 P at 2.21 Å [CoP₆ octahedron, angles 84 to 96°]. P has 2 Co at 2.21 Å and 2 P at 2.23 and 2.33 Å. The shortest Co–Co distance is 3.83 Å.", "Formation energy: −0.483 eV per atom, from ferromagnetic fcc Co (space group Fm-3m; r²SCANh puts this form 136 meV per atom lower than hcp Co) and black P (space group Cmce; measured enthalpies start from red P or else from white P, which lies higher).", "Magnetism: no moments. No lower state with moments came from a search in r²SCAN, or from a start with high spins in r²SCANh.", "r²SCAN had relaxed the crystal to 14.21 Å³ per atom.", "Band gap (r²SCANh): 0.24 eV, indirect, from Γ to H. The least direct gap is 0.51 eV, at Γ. If this gap lies between the filled and the empty d levels of Co, a hybrid may overstate it, since in pyrite HSE06 sets such levels over 1 eV farther apart than GW does (Zhang and Jiang, 2021, Front. Chem. 9, 747972). On this structure r²SCAN has no gap."]}, "run_times": {"this_calculation": ["r²SCAN single point, 7 runs (16 atoms): from 3 s (4×4×4 k-mesh) to 40 s (6×6×6 k-mesh, spin-polarised, light settings) on 4 vCPUs, summing to 94 s.", "r²SCAN relaxation (16 atoms, 6×6×6 k-mesh, 4 steps): 15 s on 4 vCPUs (AMD EPYC 9R45).", "r²SCANh single point, 4 runs (16 atoms, 4×4×4 k-mesh): from 22 s to 1.7 min (spin-polarised) on 16 vCPUs, summing to 3.4 min.", "r²SCANh relaxation (16 atoms, 4×4×4 k-mesh, 4 steps): 67 s on 16 vCPUs (AMD EPYC).", "r²SCAN single point with band energies, 2 runs (16 atoms, 6×6×6 k-mesh): 8 s (bands at 57 k-points) and 9 s (bands at 213 k-points) on 16 vCPUs.", "r²SCAN single point with band energies (16 atoms, 6×6×6 k-mesh, bands at 14 k-points): 6 s on 4 vCPUs (AMD EPYC).", "r²SCANh single point with band energies, 2 runs (16 atoms, 4×4×4 k-mesh): 29 s (bands at 1 k-point) and 53 s (bands at 2 k-points) on 16 vCPUs (AMD EPYC).", "Together these used 1.8 vCPU-hours."]}}